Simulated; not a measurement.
{"formula": "V2RhGe", "space_group": "P2_1/m", "property": "electric field gradients and quadrupole couplings", "method": {"name": "r²SCAN", "program": "dft", "known_error": "In our tests on 74 crystals, none a known magnet or with a U, 83 quadrupole couplings lay typically 10% from the measured ones, but small ones can be far off, and in four salts with nearly degenerate d orbitals Fe's Mössbauer splittings were mostly 1.6 to 3 times too large."}, "notes": ["The gradients are for atoms at rest. Vzz is the tensor's principal value of largest size. A coupling is the size of eQVzz/h, for the isotope's tabulated quadrupole moment Q (Stone, IAEA, INDC(NDS)-0833, 2021). A site's number counts its element's sites in the structure's order.", "The gradients are those of the magnetic state, whose order, uneven filling of the orbitals or slight distortion can give a site a gradient or an asymmetry that the structure's symmetry forbids. Where it makes a site's atoms differ, the largest is given. An NQR line leaves out the hyperfine field of that order, which would split it.", "The remaining notes are on the crystal's structure and ground state.", "r²SCAN can give a metal moments that are too large, or that the real one lacks, and can choose the wrong order."], "caution": "Some of these results are doubtful; see the notes after them.", "values": {"sites": {"V1": {"Vzz_1e21_V_per_m2": 2.38, "asymmetry": 0.45, "Vzz_axis": "towards a neighbouring Ge", "isotope": "51V", "quadrupole_coupling_size_MHz": 2.99, "highest_NQR_line_MHz": 0.627}, "V2": {"Vzz_1e21_V_per_m2": -2.14, "asymmetry": 0.82, "Vzz_axis": "at 77° to its shortest bond (to Ge)", "isotope": "51V", "quadrupole_coupling_size_MHz": 2.69, "highest_NQR_line_MHz": 0.536}, "Rh": {"Vzz_1e21_V_per_m2": -5.59, "asymmetry": 0.32}, "Ge": {"Vzz_1e21_V_per_m2": 2.66, "asymmetry": 0.14, "isotope": "73Ge", "quadrupole_coupling_size_MHz": 12.6, "highest_NQR_line_MHz": 2.09}}}, "structure": {"cell": {"a": 5.188, "b": 4.329, "c": 5.301, "beta": 113.08}, "sites": [["V", "2e", 0.1356, 0.25, 0.3591], ["V", "2e", 0.6354, 0.25, 0.3539], ["Rh", "2e", 0.1584, 0.25, 0.8597], ["Ge", "2e", 0.6557, 0.25, 0.8469]], "relaxed_in": "r²SCAN", "starting_structure": "a calculated one from the Alexandria database"}, "ground_state": {"method": "r²SCAN", "program": "dft", "energy_above_hull_meV_per_atom": 49, "magnetic_order": "ferrimagnetic"}, "notes_on_the_results": {"notes": ["By Löwdin's projections, V1's d orbitals hold 3.90 electrons, and dxy + dx²−y² − (dxz + dyz)/2 − dz² is +0.16, with z along the axis of Vzz; V2's d orbitals hold 4.03 electrons, and dxy + dx²−y² − (dxz + dyz)/2 − dz² is −0.11, with z along the axis of Vzz. These counts move charge from anions to cations, so they compare only between sites with like neighbours, and to about 0.03 electron. A positive imbalance makes Vzz more positive, but uneven p orbitals, which aren't counted, often outweigh it.", "At Rh and Ge, a coarser mesh of k-points may change the gradient by up to a quarter, or by 0.04 × 10²¹ V/m² where it is small.", "Where the asymmetry is near 1, Vzz's sign and axis say little."]}, "run_times": {"this_property": ["r²SCAN single point with electric field gradients, 2 runs (8 atoms, spin-polarised): 80 s (1,728 k-points) and 1.8 min (3,640 k-points) on 16 vCPUs (AMD EPYC).", "r²SCAN single point (8 atoms, 768 k-points, spin-polarised): 45 s on 16 vCPUs (AMD EPYC).", "Together these used 62 vCPU-minutes."]}}